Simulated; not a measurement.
{"material": "amorphous Si₇₆Al₂₄ oxynitride with 43% N", "family": "silicate glasses and oxynitrides", "design": {"base": "Si", "second": "Al", "second_percent": 24, "third": null, "third_percent": 0, "fourth": null, "fourth_percent": 0, "nitrogen": 43}, "nominal_atomic_percent": {"Al": 9.42, "N": 26.12, "O": 34.62, "Si": 29.84}, "method": "One cell of this glass, which learned potentials quenched from the melt and DFT then relaxed. One cell's values scatter about the glass's. Springs kept the hot anions from pairing. So fast a quench leaves more disorder than a real glass has, and the composition may really crystallise or unmix. VASP then calculated the cells in r²SCAN+rVV10 at one k-point, without spin. A cell counts as relaxed if no force is over 0.15 eV/Å. A learned potential proposes how the ions follow a strain or a field, and directions in which it slides are pinned. That can leave one cell's modulus a fifth too high. The moduli are Voigt's averages, an upper bound. Neighbours are counted within 1.32 times the cation's usual distance to its three nearest anions, and their means are over the cations. The mean bond length averages each kind of bond's median. The formation energy is from the elements' crystals and molecules, whose runs had their own cutoff and k-meshes, with no correction. The electrons' responses are plain r²SCAN's. The spectrum is of independent electrons on a finer mesh, with the empty bands raised by HSE06's shift. Tauc's line is fitted where α is 30,000 to 200,000 per cm, and no gap is given where it ends well below the cells' lowest transitions. The index is at 633 nm, from ε∞ in a finite field, with that spectrum's dispersion.", "check_against_measurements": {"summary": "Against measurements on dense films and bulk glasses of oxides and oxynitrides, this method's mean error, and its root-mean-square error in a change, were: density 1% low and 5% (45 cases); Young's modulus 18% low and 21% (29 cases); index 1% high and 3% (34 cases); dielectric constant κ 3% low and 37% (76 cases); Tauc gap 13% low and 23% (31 cases, and 1 with no value). Over amorphous materials of all sorts, they were 1% high and 2% for 50 bond lengths, and 1% high and 13% for 53 coordination numbers. No formation energy or thermal conductivity was compared.", "properties": {"density": {"bar": "met", "least_change_taken_as_resolved": "12%"}, "Young's modulus": {"bar": "missed, with an error in a change of 21% (23% among films), against a bar of 11% and 64% for predicting no change", "least_change_taken_as_resolved": "26%"}, "refractive index": {"bar": "missed, with an error in a change of 4.1% among films, against a bar of 3.5% and 19% for predicting no change", "least_change_taken_as_resolved": "7%"}, "dielectric constant κ": {"bar": "missed, with an error in a change of 37% (45% among films), against a bar of 15% and 90% for predicting no change", "least_change_taken_as_resolved": "45%"}, "Tauc gap": {"bar": "missed, with an error in a change of 23%, against a bar of 9% and 39% for predicting no change", "least_change_taken_as_resolved": "26%"}, "mean bond length": {"bar": "missed, with an error in a change of 2.7% among films, against a bar of 2% and 22% for predicting no change", "least_change_taken_as_resolved": "4%"}, "mean coordination number": {"bar": "missed, with an error in a change of 13% (15% among films), against a bar of 10% and 69% for predicting no change", "least_change_taken_as_resolved": "17%"}}}, "atoms_in_the_cell": {"Al": 10, "N": 26, "O": 34, "Si": 29}, "density_g_per_cm3": 2.921, "youngs_modulus_gpa": 152.937, "mean_coordination": 4.051, "mean_bond_length_angstrom": 1.72, "formation_energy_ev_per_atom": -2.114, "bulk_modulus_gpa": 98.355, "shear_modulus_gpa": 61.626, "failures": [], "structure_from_the_learned_potential": {"cubic_cell_side_angstrom": 10.426, "positions_angstrom": {"Al": [[2.446, 10.164, 3.033], [4.883, 7.405, 8.552], [1.247, 0.613, 9.015], [7.856, 3.684, 6.204], [6.357, 10.213, 1.666], [0.358, 5.322, 5.048], [3.857, 2.437, 2.33], [4.137, 8.29, 1.92], [2.016, 8.373, 9.033], [9.567, 5.395, 7.615]], "N": [[0.273, 2.548, 2.49], [3.596, 1.654, 0.657], [4.521, 5.896, 4.31], [3.949, 4.782, 6.731], [8.579, 9.677, 9.005], [3.48, 1.11, 3.514], [0.532, 8.12, 7.995], [5.882, 5.914, 8.357], [9.728, 4.0, 6.116], [6.9, 5.281, 0.271], [8.685, 6.773, 8.738], [0.582, 8.911, 5.406], [3.902, 4.473, 10.268], [1.835, 6.382, 5.695], [0.376, 5.209, 3.199], [0.676, 10.23, 3.151], [6.594, 5.841, 2.943], [8.971, 6.624, 1.675], [3.928, 2.45, 8.418], [3.301, 7.174, 9.43], [6.796, 5.202, 5.83], [4.056, 6.512, 1.603], [0.186, 1.412, 5.185], [8.86, 8.377, 3.831], [1.385, 5.785, 0.61], [2.749, 10.045, 9.281]], "O": [[2.675, 9.376, 1.488], [8.89, 1.63, 0.59], [0.808, 7.708, 2.704], [4.193, 7.568, 6.285], [7.053, 0.166, 0.143], [8.139, 4.427, 8.161], [6.036, 2.847, 9.976], [7.362, 2.481, 5.032], [0.61, 5.063, 8.485], [6.368, 7.891, 4.942], [6.161, 3.286, 7.324], [0.276, 0.141, 10.3], [1.481, 3.68, 4.758], [1.632, 3.098, 9.853], [4.905, 10.13, 5.544], [9.881, 6.504, 6.127], [2.515, 0.161, 5.855], [9.838, 4.035, 0.269], [6.251, 0.962, 2.95], [0.504, 0.47, 7.506], [2.759, 3.793, 2.529], [8.422, 8.532, 6.675], [5.887, 8.782, 8.745], [8.254, 3.834, 2.147], [6.732, 8.548, 2.159], [5.176, 3.895, 1.988], [3.936, 8.667, 3.679], [1.749, 2.88, 7.039], [7.42, 10.314, 5.109], [4.847, 9.635, 0.909], [9.013, 9.348, 1.313], [8.732, 1.059, 3.237], [6.318, 0.852, 8.2], [4.104, 2.302, 5.799]], "Si": [[3.444, 10.396, 0.339], [0.755, 7.526, 6.392], [3.464, 6.072, 5.696], [0.553, 2.895, 5.914], [1.267, 3.793, 3.102], [0.286, 6.327, 1.962], [4.787, 8.601, 5.099], [0.9, 0.082, 6.006], [9.088, 0.038, 0.102], [4.88, 5.481, 2.675], [7.38, 1.187, 4.116], [3.788, 0.874, 5.142], [3.25, 2.907, 9.931], [7.786, 5.365, 1.771], [7.444, 5.695, 9.053], [9.392, 2.924, 1.384], [0.112, 8.766, 3.754], [9.161, 8.287, 8.183], [8.322, 8.173, 2.179], [7.913, 8.806, 5.192], [3.353, 3.16, 6.96], [10.31, 1.228, 3.503], [5.635, 2.261, 8.501], [0.75, 4.539, 9.963], [5.649, 4.871, 7.067], [5.557, 4.204, 0.309], [3.112, 5.997, 0.245], [6.896, 9.991, 9.044], [6.257, 6.105, 4.572]]}}, "structure_relaxed_by_dft": {"cubic_cell_side_angstrom": 10.424, "positions_angstrom": {"Al": [[2.459, 10.142, 3.034], [4.87, 7.41, 8.508], [1.234, 0.641, 9.025], [7.852, 3.68, 6.231], [6.362, 10.227, 1.661], [0.361, 5.312, 5.051], [3.864, 2.436, 2.343], [4.193, 8.297, 1.916], [2.012, 8.382, 9.032], [9.563, 5.394, 7.608]], "N": [[0.287, 2.554, 2.48], [3.582, 1.659, 0.671], [4.52, 5.903, 4.316], [3.944, 4.777, 6.727], [8.582, 9.682, 8.989], [3.487, 1.1, 3.519], [0.531, 8.112, 7.993], [5.875, 5.914, 8.355], [9.723, 3.997, 6.125], [6.898, 5.276, 0.271], [8.684, 6.77, 8.728], [0.575, 8.911, 5.399], [3.896, 4.473, 10.271], [1.833, 6.391, 5.686], [0.375, 5.215, 3.199], [0.682, 10.225, 3.132], [6.591, 5.836, 2.943], [8.963, 6.614, 1.676], [3.925, 2.448, 8.424], [3.297, 7.177, 9.414], [6.8, 5.202, 5.831], [4.072, 6.517, 1.593], [0.206, 1.413, 5.175], [8.85, 8.366, 3.827], [1.385, 5.774, 0.612], [2.732, 10.06, 9.28]], "O": [[2.7, 9.36, 1.487], [8.874, 1.63, 0.602], [0.803, 7.711, 2.691], [4.207, 7.56, 6.312], [7.069, 0.153, 0.134], [8.134, 4.426, 8.154], [6.026, 2.842, 9.979], [7.366, 2.481, 5.05], [0.604, 5.058, 8.479], [6.365, 7.89, 4.948], [6.157, 3.286, 7.322], [0.26, 0.143, 10.303], [1.47, 3.693, 4.763], [1.623, 3.085, 9.841], [4.912, 10.124, 5.564], [9.877, 6.495, 6.124], [2.524, 0.138, 5.858], [9.83, 4.034, 0.269], [6.264, 0.977, 2.945], [0.502, 0.486, 7.506], [2.778, 3.803, 2.555], [8.409, 8.519, 6.671], [5.89, 8.777, 8.72], [8.255, 3.828, 2.158], [6.703, 8.549, 2.163], [5.181, 3.894, 1.99], [3.945, 8.659, 3.687], [1.75, 2.879, 7.04], [7.422, 10.312, 5.101], [4.861, 9.657, 0.889], [8.994, 9.337, 1.314], [8.744, 1.071, 3.242], [6.319, 0.857, 8.198], [4.107, 2.293, 5.809]], "Si": [[3.44, 10.402, 0.336], [0.747, 7.527, 6.388], [3.456, 6.07, 5.698], [0.548, 2.891, 5.922], [1.272, 3.805, 3.102], [0.285, 6.327, 1.956], [4.789, 8.597, 5.112], [0.902, 0.081, 6.008], [9.066, 0.037, 0.101], [4.867, 5.48, 2.676], [7.39, 1.198, 4.12], [3.794, 0.865, 5.148], [3.247, 2.905, 9.939], [7.78, 5.355, 1.772], [7.438, 5.698, 9.053], [9.392, 2.922, 1.389], [0.107, 8.769, 3.742], [9.161, 8.287, 8.178], [8.302, 8.16, 2.177], [7.911, 8.802, 5.187], [3.353, 3.156, 6.966], [10.328, 1.23, 3.494], [5.63, 2.263, 8.5], [0.747, 4.534, 9.96], [5.648, 4.874, 7.065], [5.552, 4.207, 0.307], [3.119, 6.008, 0.238], [6.898, 9.986, 9.024], [6.258, 6.094, 4.57]]}}, "run_times": ["melt and quench on the learned potential PET-MAD-S 1.6 (with VASP's single points, to correct its pressure), 6 runs (97 to 102 atoms): 5,869 to 8,465 s each on 4 vCPUs (AMD EPYC).", "r²SCAN+rVV10 relaxation in VASP, 6 runs (97 to 102 atoms): 220 to 381 s each on 16 vCPUs (AMD EPYC, Intel Xeon).", "r²SCAN response to a field in VASP, 4 runs (97 to 102 atoms): 423 to 864 s each on 16 vCPUs (AMD EPYC, Intel Xeon).", "r²SCAN+rVV10 force constants in VASP, 4 runs (97 to 102 atoms): 305 to 631 s each on 16 vCPUs (AMD EPYC).", "r²SCAN+rVV10 elastic constants in VASP, 6 runs (97 to 102 atoms): 523 to 1,000 s each on 16 vCPUs (AMD EPYC, Intel Xeon).", "HSE06 levels in VASP, 4 runs (97 to 102 atoms): 66 to 94 s each on 16 vCPUs (AMD EPYC, Intel Xeon).", "r²SCAN optical spectrum in VASP, 4 runs (97 to 102 atoms): 380 to 1,043 s each on 16 vCPUs (AMD EPYC)."]}